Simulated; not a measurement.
{"formula": "Hf2IrGa2", "space_group": "P4/mnc", "property": "orbital make-up of the electronic states", "method": {"name": "r²SCAN, with Löwdin's projections of the states", "program": "our DFT code", "known_error": "In our tests on 61 crystals, our DFT code and VASP agreed within 0.05 eV on a centre and 1 point on a share nine times in ten, but another choice of orbitals often changes a share by 10 to 60% of itself, and typically moves a centre by 0.1 eV, or by 0.3 for an early metal's d and 0.7 for a metal's p."}, "notes": ["Our DFT code projects the states on free atoms' orbitals, made orthogonal by Löwdin's method, and our own script averages over energy, so counts and shares are approximate.", "A shell's centre is the mean energy of the middle 80% of its filled states, over all its element's atoms, and its marks are the means around their 10% and 90% points. Its count includes its share of the bonds, so a formally empty shell has one too.", "Energies are from the Fermi level, and states are counted down to −12 eV, or −17 for Hf 5d, Ga 4s and Ga 4p. A shell may have gaps between its marks, so its centre is a mean and needn't be a level. Weight in a distant band can pull a mark far out, and the centre too.", "Densities of states are of both spins, and are converged to about 5%, except beside narrow peaks and in dips. Those at the Fermi level are averaged over about 0.1 eV, so beside a steep edge they take in its tail.", "The rest of the states lies in shells that aren't named, such as most elements' outer s, or in no orbital, as between the atoms. Most metals' empty p shells aren't projected on, so their neighbours' counts and shares take in part of that weight.", "These states are calculated without spin–orbit coupling, which would split Hf 5d and Ir 5d."], "structure": {"cell": {"a": 6.567, "c": 7.92}, "sites": [["Hf", "8h", 0.1702, 0.3258, 0], ["Ir", "4e", 0, 0, 0.2972], ["Ga", "8g", 0.1333, 0.6333, 0.25]], "relaxed_in": "r²SCAN", "starting_structure": "a calculated one from the Alexandria database"}, "values": {"filled_shells": {"Hf 5d": {"electrons_per_atom": 3.0, "centre_eV": -2.55, "lower_mark_eV": -6.6, "upper_mark_eV": -0.6}, "Ir 5d": {"electrons_per_atom": 7.9, "centre_eV": -3.03, "lower_mark_eV": -4.7, "upper_mark_eV": -1.4}, "Ga 4s": {"electrons_per_atom": 1.0, "centre_eV": -7.47, "lower_mark_eV": -9.7, "upper_mark_eV": -3.3}, "Ga 4p": {"electrons_per_atom": 2.4, "centre_eV": -3.33, "lower_mark_eV": -7.2, "upper_mark_eV": -1.1}}, "states_at_the_fermi_level_per_eV_per_atom": 0.13, "mean_states_per_eV_per_atom_in_ranges_from_the_fermi_level": {"−1.5 to 0 eV": 0.51, "−0.3 to 0 eV": 0.24, "0 to 0.3 eV": 0.12, "0 to 1.5 eV": 0.46}, "shares_at_the_fermi_level_percent": {"Hf 5d": 60, "Ir 5d": 19, "Ga 4p": 12, "Ga 4s": 1, "the rest": 7}, "states_at_the_fermi_level_per_eV_per_atom_of_its_element": {"Hf 5d": 0.19, "Ir 5d": 0.12, "Ga 4s": 0.003, "Ga 4p": 0.039}}, "ground_state": {"method": "r²SCAN", "program": "our DFT code", "energy_above_hull_meV_per_atom": 19, "magnetic_order": "none"}, "notes_on_the_results": {"notes": ["Within 1.5 eV of the Fermi level the density of states, per eV and atom and averaged over about 0.1 eV, is highest (0.82) at −1.30 eV. Within 1.5 eV of the Fermi level it is lowest (0.099) at +0.10 eV."]}, "run_times": {"this_property": ["Our DFT code, r²SCAN single point with density of states (20 atoms, 180 k-points, 900-point k-mesh for the density of states): 40 s on 16 vCPUs (AMD EPYC)."]}}